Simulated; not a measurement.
{"formula": "CdCN2", "space_group": "R-3m", "property": "core-level binding energy in X-ray photoemission", "of": {"line": "Cd 3d5/2"}, "method": {"name": "HSE06 without the valence electrons' spin–orbit coupling, with a core electron taken out of one atom in a supercell of 64 atoms, and the valence electrons relaxed (ΔSCF)", "program": "dft", "known_error": "In our tests without moments, this calculation in HSE06 put 15 measured lines of elements past Ti too low by 0.4 to 2.8 eV, so only differences between one element's crystals should be set against measurements."}, "notes": ["The hole leaves the supercell charged. The DFT code adds 0.55 eV for its periodic images, with the electrons' permittivity of 3.2 to 6.0 that it gives in r²SCAN.", "Counted from the valence band's top, an energy tells as much of that top as of the atom's charge, and a spectrum that is counted from the Fermi level would lie higher.", "The energies are the calculation's own, with no measured line to set their scale. In the supercell, the DFT code's search for a lower state of the electrons was off. Satellites, vibrations and surfaces are left out.", "The remaining notes are on the crystal's structure and ground state.", "The gap in r²SCAN is typically 20 to 30% too narrow, by our tests."], "structure": {"cell": {"a": 3.547, "c": 14.548}, "sites": [["Cd", "3a", 0, 0, 0], ["C", "3b", 0, 0, 0.5], ["N", "6c", 0, 0, 0.4156]], "relaxed_in": "r²SCAN", "starting_structure": "a measured one from the Crystallography Open Database"}, "values": {"binding_energy_from_the_valence_band_top_eV": 401.42, "counted_from": "the valence band's top"}, "ground_state": {"method": "r²SCAN", "program": "dft", "energy_above_hull_meV_per_atom": 0, "magnetic_order": "none"}, "notes_on_the_results": {"notes": ["The same calculation in plain r²SCAN gives 404.15 eV. Part of that difference is the core's own, and alike in all of the element's crystals."]}, "run_times": {"this_property": ["HSE06 single point (4 atoms, 128 k-points): 7 s on 16 vCPUs (AMD EPYC).", "r²SCAN DFPT permittivity and Born charges with their ground state (4 atoms, 320 k-points): 42 s on 4 vCPUs (Intel Xeon).", "pydefect, image-charge correction: 2 s on 4 vCPUs (AMD EPYC).", "HSE06 ΔSCF core-level binding energy from a ground state and a spin-polarised core-hole run (64 atoms, 2×2×2 k-mesh): 8.7 min on 16 vCPUs (AMD EPYC).", "r²SCAN single point (4 atoms, 128 k-points): 1 s on 4 vCPUs (AMD EPYC).", "r²SCAN ΔSCF core-level binding energy from a ground state and a spin-polarised core-hole run (64 atoms, 2×2×2 k-mesh): 65 s on 16 vCPUs (Intel Xeon).", "Together these used 2.7 vCPU-hours."]}}